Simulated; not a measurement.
{"formula": "CaMn2ZrO6", "space_group": "R3", "property": "magnetic ground state among collinear orders", "method": {"name": "r²SCAN+U (U = 1.7 eV on Mn)", "program": "dft", "known_error": "On oxides and halides with a U in our tests, it told rightly whether a magnet has a net moment or is an antiferromagnet in 158 of 184, missed measured ordered moments by 0.3 μB on average, and gave an order to 10 of 11 that really have none. Its competing phases and elements may have used one too. Put on one zero, their energies agreed within 0.13 meV per atom in nine of ten, but about one magnetic run in fifty ended in another state."}, "notes": ["The moments are spins alone, and a site's is that within a sphere whose radius is about 0.4 of its atom's shortest bond.", "A label such as Mn1 counts that element's sites, in the structure's order.", "In our tests on oxides, the gap in r²SCAN with a U missed measured ones by 0.5 eV on average, and was about as often too wide as too narrow."], "caution": "Some of these results are doubtful; see the notes after them.", "values": {"magnetic_order": "ferromagnetic", "kind_of_order_is_decided_in_this_method": true, "net_moment_μB_per_formula_unit": 8.0, "magnetisation_T": 0.8, "site_moments_μB": {"Mn1": 2.93, "Mn2": 4.03}, "list_of_orders": [{"order": "parallel spins", "energy_meV_per_magnetic_atom": 0}, {"order": "spins opposed in all of the Mn1–Mn2 pairs at 3.79 Å and none at 3.97 Å", "energy_meV_per_magnetic_atom": 16.6}, {"order": "spins opposed in 1/3 of the Mn1–Mn2 pairs at 3.79 Å and 1/3 at 3.97 Å", "energy_meV_per_magnetic_atom": 35}, {"order": "spins opposed in 2/3 of the Mn1–Mn2 pairs at 3.79 Å and 1/3 at 3.97 Å", "energy_meV_per_magnetic_atom": 36}, {"order": "spins opposed in none of the Mn1–Mn2 pairs at 3.79 Å and all at 3.97 Å", "energy_meV_per_magnetic_atom": 82}]}, "structure": {"cell": {"a": 5.314, "c": 14.244}, "sites": [["Ca", "3a", 0, 0, 0], ["Mn", "3a", 0, 0, 0.2171], ["Mn", "3a", 0, 0, 0.7273], ["Zr", "3a", 0, 0, 0.516], ["O", "9b", 0.0452, 0.3625, 0.7988], ["O", "9b", 0.0833, 0.7438, 0.287]], "relaxed_in": "r²SCAN+U (U = 1.7 eV on Mn)", "starting_structure": "a calculated one from the Alexandria database"}, "ground_state": {"method": "r²SCAN+U", "program": "dft", "energy_above_hull_meV_per_atom": 74}, "notes_on_the_results": {"notes": ["By their coarse meshes of k-points, the list's energies can be several meV off.", "The pairs that O bridges at over 140° are Mn–O–Mn at 3.97 Å (151°).", "This is the lowest state found from eight collinear starts. The list's distances and energies, per Mn, are from rougher runs with fewer k-points, on the structure relaxed from parallel spins. An order that turns over less often, as with two layers up and two down, or unevenly, as with one spin in four, lies closer to parallel spins, at +16.6 meV per Mn in the rougher runs, but isn't counted as the best other state. The list leaves out further states, from +57 up."]}}